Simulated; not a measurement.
{"formula": "Ni2Sn2Sb", "space_group": "P2_1/m", "property": "electric field gradients and quadrupole couplings", "method": {"name": "r²SCAN", "program": "our DFT code", "known_error": "In our tests on 74 crystals, 83 quadrupole couplings of various elements lay typically 10% from the measured ones, and within 25% four times in five, though small ones can be far off."}, "notes": ["The gradients are for atoms at rest. Vzz is the tensor's principal value of largest size. A coupling is the size of eQVzz/h, for the isotope's tabulated quadrupole moment Q (Stone, IAEA, INDC(NDS)-0833, 2021). A site's number counts its element's sites in the structure's order.", "Spin–orbit coupling is left out, which can move the gradients at and beside Sn and Sb. In our tests it moved some heavy elements' by next to nothing, and Bi's in Bi₂Se₃ by over half.", "The remaining notes are on the crystal's structure and ground state.", "r²SCAN puts grey tin, the reference for Sn, about 0.1 eV per atom too far below white tin, the metal (against the real difference in Mehl et al., arXiv:2010.07168). So a metal's formation energy can be about 0.1 eV too high for each Sn atom, as our fit to measured intermetallics also finds, with a wide scatter. That changes its energy above the hull only where elemental Sn is a competing phase."], "caution": "Some of these results are doubtful; see the notes after them.", "values": {"sites": {"Ni1": {"Vzz_1e21_V_per_m2": 1.91, "asymmetry": 0.58, "isotope": "61Ni", "quadrupole_coupling_size_MHz": 7.5, "highest_NQR_line_MHz": 3.95}, "Ni2": {"Vzz_1e21_V_per_m2": 1.29, "asymmetry": 0.92, "isotope": "61Ni", "quadrupole_coupling_size_MHz": 5.04, "highest_NQR_line_MHz": 2.85}, "Sn1": {"Vzz_1e21_V_per_m2": -9.81, "asymmetry": 0.11}, "Sn2": {"Vzz_1e21_V_per_m2": 5.23, "asymmetry": 0.39}, "Sb": {"Vzz_1e21_V_per_m2": -7.84, "asymmetry": 0.39, "Vzz_axis": "along b", "isotope": "121Sb", "quadrupole_coupling_size_MHz": 103, "highest_NQR_line_MHz": 30.0}}}, "structure": {"cell": {"a": 5.193, "b": 4.002, "c": 9.104, "beta": 95.61}, "sites": [["Ni", "2e", 0.146, 0.25, 0.4682], ["Ni", "2e", 0.2715, 0.25, 0.1642], ["Sn", "2e", 0.6105, 0.25, 0.3886], ["Sn", "2e", 0.731, 0.25, 0.0406], ["Sb", "2e", 0.958, 0.25, 0.7238]], "relaxed_in": "r²SCAN", "starting_structure": "a calculated one from the Alexandria database"}, "ground_state": {"method": "r²SCAN", "program": "our DFT code", "energy_above_hull_meV_per_atom": 145, "magnetic_order": "none"}, "notes_on_the_results": {"notes": ["By Löwdin's projections, Sb's p orbital along the axis of Vzz holds 1.19 electrons, and the two across it 1.09 each on average. These counts move charge from anions to cations, so they compare only between sites with like neighbours, and to about 0.03 electron. In our tests an imbalance of under 0.2 electron followed the gradient poorly.", "The gradient at Ni1 and Ni2 is less sure than the known error says. In our repeats of gradients over 0.3 × 10²¹ V/m² that passed our other checks, our DFT code's and VASP's sizes differed by over a quarter at 17 of 48 sites of Ni and 12 of 44 of Ir, against 4% of all others.", "At Ni1, Ni2, Sn1 and Sn2, a coarser mesh of k-points may change the gradient by up to a quarter, or by 0.04 × 10²¹ V/m² where it is small.", "Where the asymmetry is near 1, Vzz's sign and axis say little."]}, "run_times": {"this_property": ["Our DFT code, r²SCAN single point with electric field gradients, 2 runs (10 atoms): 40 s (960 k-points) and 91 s (2,156 k-points) on 16 vCPUs (Intel Xeon).", "Our DFT code, r²SCAN single point (10 atoms, 448 k-points): 50 s on 16 vCPUs (Intel Xeon).", "Together these used 48 vCPU-minutes."]}}